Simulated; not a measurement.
{"formula": "K2Hg3Te2", "space_group": "C2/m", "property": "relaxed structure and formation energy", "method": {"name": "r²SCAN+rVV10", "program": "dft"}, "notes": ["A learned potential took the relaxation's first steps, and DFT finished it. No distortion of lower symmetry was looked for, except any that an order of spins or orbitals brings, so the crystal may be unstable against one.", "The values with spin–orbit coupling rest on a further run, with no atom moved. All the others leave it out.", "The hull is built from a list of measured and predicted phases of these elements, in the same method. Most of those were relaxed by a learned potential and then loosely by DFT, which in a few left the potential's cell as it was.", "A label such as Hg1 counts that element's sites, in the structure's order.", "The formation energy is relative to bcc K, solid Hg and trigonal Te.", "Our list of phases has no other structure of this formula, so none was compared.", "Its two gaps alone don't show whether spin–orbit coupling has inverted the bands.", "With spin–orbit coupling a gap in r²SCAN+rVV10 is usually too narrow, unless the bands are inverted, so it needn't be nearer the real one than the gap without."], "caution": "Some of these results are doubtful; see the notes after them.", "structure": {"cell": {"a": 11.849, "b": 5.094, "c": 7.322, "beta": 97.36}, "sites": [["K", "4i", 0.378, 0, 0.2283], ["Hg", "2a", 0, 0, 0], ["Hg", "4i", 0.1048, 0, 0.4406], ["Te", "4i", 0.3195, 0, 0.7304]], "relaxed_in": "r²SCAN+rVV10", "before_relaxation": {"source": "a calculated one from the Alexandria database", "space_group": "C2/m", "cell": {"a": 12.024, "b": 5.198, "c": 7.621, "beta": 98.78}, "sites": [["K", "4i", 0.3718, 0, 0.2211], ["Hg", "2a", 0, 0, 0], ["Hg", "4i", 0.1069, 0, 0.4485], ["Te", "4i", 0.3238, 0, 0.7252]]}}, "values": {"formation_energy_eV_per_atom": -0.587, "energy_above_hull_meV_per_atom": 45, "cohesive_energy_eV_per_atom": 1.88, "band_gap_eV": 0.34, "gap_is_direct": false, "least_direct_gap_eV": 0.35, "density_g_per_cm3": 7.09, "volume_Å3_per_atom": 31.31, "magnetic_order": "none", "formation_energy_with_spin_orbit_eV_per_atom": -0.585, "band_gap_with_spin_orbit_eV": 0.18, "least_direct_gap_with_spin_orbit_eV": 0.18, "dimensions_of_bonding": 3, "is_polar": false, "nearest_neighbours_Å": {"Hg–Hg": 2.73, "Hg–Te": 3.02, "K–Hg": 3.46}, "neighbours": {"K": "7 Hg at 3.46 to 3.88 Å and 5 Te at 3.50 to 3.83 Å [distorted KTe₅ trigonal bipyramid]", "Hg1": "2 Hg at 3.30 Å and 4 K at 3.46 Å", "Hg2": "2 Hg at 2.73 and 3.30 Å, 3 Te (2 at 3.02 and 1 at 3.10 Å) and 5 K (2 at 3.50, 1 at 3.77 and 2 at 3.88 Å)", "Te": "3 Hg (2 at 3.02 and 1 at 3.10 Å) and 5 K at 3.50 to 3.83 Å"}, "lowest_mixture_of_other_formulas": [{"formula": "K2HgTe2", "space_group": "Ibam", "share_of_atoms": 0.714, "formation_energy_eV_per_atom": -0.884, "structure_is_by_analogy": true}, {"formula": "Hg", "share_of_atoms": 0.286}], "energy_above_that_mixture_meV_per_atom": 45}, "notes_on_the_results": {"notes": ["With a gap as narrow as this crystal's, r²SCAN+rVV10 can put the wrong valley lowest, as it does in Ge.", "Through its 3 Te, Hg2 shares edges with 2 Hg, and corners with 2 Hg (Hg–Te–Hg 115°). That count leaves out K.", "No moments survive from a start with parallel spins.", "The band gap is indirect, from a point near k = (0.94, 0.1, −0.03) to the zone-boundary point k = (1, 0, 0). At their nearest, the two edges' k-points lie 0.13 Å⁻¹ apart. The least direct gap lies at the zone-boundary point k = (1, 0, 0). Here k is in the reciprocal axes of the conventional cell.", "In r²SCAN+rVV10, a gap as narrow as this crystal's is often half the real one, or less."], "on_the_method": {"known_error": "On compounds with a large volume per atom in our tests, it missed measured formation enthalpies by 0.06 eV per atom and volumes by 1.7% on average. Its competing phases and elements may have used any of our builds. Put on one zero, their energies agreed within 0.13 meV per atom in nine of ten, but about one magnetic run in fifty ended in another state."}}, "run_times": {"relaxation_and_ground_state": ["The learned potential PET-MAD, first guess at the structure, which DFT may not use (7 atoms): 12 s on 4 vCPUs (Intel Xeon).", "r²SCAN+rVV10 single point, 6 runs (7 atoms): from 8 s (60 k-points) to 27 s (240 k-points) on 4 vCPUs (Intel Xeon), summing to 89 s.", "r²SCAN+rVV10 relaxation (7 atoms, 100 k-points, 8 steps): 11 s on 16 vCPUs (Intel Xeon).", "r²SCAN+rVV10 single point with band energies (7 atoms, 120 k-points, bands at 164 k-points): 11 s on 16 vCPUs (Intel Xeon).", "r²SCAN+rVV10 single point with band energies, 2 runs (7 atoms, 120 k-points): 17 s (bands at 15 k-points) and 18 s (bands at 6 k-points) on 4 vCPUs (Intel Xeon).", "r²SCAN+rVV10+SOC single point with band energies, 2 runs (7 atoms, 60 k-points): 11 s (bands at 11 k-points) and 15 s (with a search for the band edges over many further k-points) on 16 vCPUs (Intel Xeon).", "Together these used 22 vCPU-minutes."]}}